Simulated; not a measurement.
{"formula": "BaSrSeS", "space_group": "R3m", "property": "surface energy and band edges", "of": {"face": "(1 0 -1 1)", "terminations": ["half a plane of Se, with Ba at 0.92 Å beneath it as cut", "half a plane of Se, with Sr at 0.96 Å beneath it as cut"]}, "method": {"name": "r²SCAN+rVV10 on a slab, with HSE06 for the band edges that are marked so", "program": "dft", "known_error": "In our tests on ten faces, ionisation energies were on average 0.4 eV off in HSE06 and 0.8 in r²SCAN, and up to 1.1 and 1.7 too low (MgO), and seven faces' affinities 0.3 and 0.4 eV off on average, and up to 0.9 and 1.2; the surface energy is untested."}, "notes": ["The band edges are the crystal's own, and leave out the face's states in the gap, which either side may hold.", "The cut leaves half of one plane on each side, and a face that ends in a whole plane can have very different values.", "The cut breaks 4.5 Ba–Se (3.26 Å), 4.5 Sr–Se (3.13 Å), 3.0 Ba–S (3.18 Å) and 3.0 Sr–S (3.07 Å) bonds per nm², for the two new faces together.", "The slab's two sides differ, so its energy and stress are their means, and any pair of numbers is in the order of the terminations.", "The slab is bare and stoichiometric. A learned potential (PET-OMat) chose its cut and starting positions, from which r²SCAN+rVV10 relaxed it, with its middle held. A reconstruction may have been missed.", "The remaining notes are on the crystal's structure and ground state.", "The gap in r²SCAN+rVV10 is typically 20 to 30% too narrow, by our tests."], "structure": {"cell": {"a": 4.46, "c": 21.925}, "sites": [["Ba", "3a", 0, 0, 0], ["Sr", "3a", 0, 0, 0.4946], ["Se", "3a", 0, 0, 0.2424], ["S", "3a", 0, 0, 0.7516]], "relaxed_in": "r²SCAN+rVV10", "starting_structure": "a calculated one from the Alexandria database", "slab": {"atoms": 48, "thickness_A": 22.8, "surface_cell": {"a": 7.75, "b": 8.92, "gamma": 73.3}}}, "values": {"mean_surface_energy_J_per_m2": 0.85, "ionisation_energy_eV": [5.05, 5.56], "electron_affinity_eV": [2.61, 3.12], "ionisation_energy_hse06_eV": [5.36, 5.87], "electron_affinity_hse06_eV": [2.38, 2.89], "filled_surface_states_above_valence_top_eV": 0.57, "mean_tensile_surface_stress_averaged_over_directions_N_per_m": 0.1, "outer_atoms_move_out_from_slab_middle_A": [{"Se": -0.05}, {"Se": -0.06}]}, "ground_state": {"method": "r²SCAN+rVV10", "program": "dft", "energy_above_hull_meV_per_atom": 29, "magnetic_order": "none"}, "notes_on_the_results": {"notes": ["Another cut of this face gives 0.81 J/m², as the mean of its two sides."]}, "run_times": {"this_property": ["The learned potential PET-OMat, first guess at the structure, which DFT may not use (4 atoms): 9 s on 4 vCPUs (Intel Xeon).", "The learned potential PET-OMat, screening and relaxations of candidate slabs, 3 runs (at most 128 atoms): from 26 s (1 face) to 99 s (13 faces) on 16 vCPUs, summing to 2.6 min.", "r²SCAN+rVV10 single point, 15 runs (cell with vacuum): from 12 s (28 atoms, 15 k-points) to 68 s (48 atoms, 9 k-points) on 16 vCPUs, summing to 9.2 min.", "r²SCAN+rVV10 single point, 4 runs: from 12 s (4 atoms, 108 k-points) to 31 s (20 atoms, 6 k-points, cell with vacuum) on 4 vCPUs (Intel Xeon), summing to 75 s.", "r²SCAN+rVV10 relaxation in a fixed cell, 8 runs (cell with vacuum): from 25 s to 86 s (both of those: 48 atoms, 6 k-points, 5 steps) on 16 vCPUs, summing to 6.8 min.", "r²SCAN+rVV10 single point with band energies, 4 runs (cell with vacuum): from 88 s (28 atoms, 15 k-points, bands at 26 k-points) to 3.3 min (48 atoms, 9 k-points, bands at 20 k-points) on 16 vCPUs (Intel Xeon), summing to 9.3 min.", "r²SCAN+rVV10 single point with band energies, 2 runs (4 atoms, bands at 1 k-point): 7 s (64 k-points) and 8 s (108 k-points) on 4 vCPUs (Intel Xeon).", "HSE06 single point, 5 runs: from 13 s (4 atoms, 108 k-points) to 2.4 min (32 atoms, 4 k-points, cell with vacuum) on 16 vCPUs (Intel Xeon), summing to 7.9 min.", "Together these used 9.6 vCPU-hours.", "These runs were for 4 cuts of its faces together."]}}